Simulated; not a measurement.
{"formula": "SrRuAgP", "space_group": "P4/nmm", "property": "orbital make-up of the electronic states", "method": {"name": "r²SCAN, with Löwdin's projections of the states", "program": "our DFT code", "known_error": "In our tests on 61 crystals, our DFT code and VASP agreed within 0.05 eV on a centre and 1 point on a share nine times in ten, but another choice of orbitals often changes a share by 10 to 60% of itself, and typically moves a centre by 0.1 eV, or by 0.3 for an early metal's d and 0.7 for a metal's p."}, "notes": ["Our DFT code projects the states on free atoms' orbitals, made orthogonal by Löwdin's method, and our own script averages over energy, so counts and shares are approximate.", "A shell's centre is the mean energy of the middle 80% of its filled states, over all its element's atoms, and its marks are the means around their 10% and 90% points. Its count includes its share of the bonds, so a formally empty shell has one too.", "Energies are from the Fermi level, and states are counted down to −12 eV, or −17 for P 3p. A shell may have gaps between its marks, so its centre is a mean and needn't be a level. Weight in a distant band can pull a mark far out, and the centre too.", "Densities of states are of both spins, and are converged to about 5%, except beside narrow peaks and in dips. Those at the Fermi level are averaged over about 0.1 eV, so beside a steep edge they take in its tail.", "The rest of the states lies in shells that aren't named, such as most elements' outer s, or in no orbital, as between the atoms. Most metals' empty p shells aren't projected on, so their neighbours' counts and shares take in part of that weight.", "The empty d shell of Sr is projected on for the shares, and not for the counts.", "The d shell of Sr is wide enough to take in part of the neighbours' states, so its weight at the Fermi level can be too high."], "values": {"filled_shells": {"Ru 4d": {"electrons_per_atom": 7.6, "centre_eV": -2.99, "lower_mark_eV": -6.1, "upper_mark_eV": -0.9}, "Ag 4d": {"electrons_per_atom": 9.9, "centre_eV": -4.85, "lower_mark_eV": -5.7, "upper_mark_eV": -4.0}, "P 3p": {"electrons_per_atom": 3.8, "centre_eV": -4.46, "lower_mark_eV": -6.1, "upper_mark_eV": -1.6}}, "states_at_the_fermi_level_per_eV_per_atom": 0.47, "mean_states_per_eV_per_atom_in_ranges_from_the_fermi_level": {"−1.5 to 0 eV": 0.53, "−0.3 to 0 eV": 0.4, "0 to 0.3 eV": 0.46, "0 to 1.5 eV": 0.42}, "shares_at_the_fermi_level_percent": {"Sr 4d": 27, "Ru 4d": 26, "P 3p": 12, "Ag 4d": 1, "the rest": 34}, "states_at_the_fermi_level_per_eV_per_atom_of_its_element": {"Sr 4d": 0.5, "Ru 4d": 0.49, "Ag 4d": 0.028, "P 3p": 0.22}}, "structure": {"origin_choice": 2, "cell": {"a": 3.999, "c": 10.903}, "sites": [["Sr", "2c", 0.25, 0.25, 0.2499], ["Ru", "2a", 0.75, 0.25, 0], ["Ag", "2b", 0.75, 0.25, 0.5], ["P", "2c", 0.25, 0.25, 0.8923]], "relaxed_in": "r²SCAN", "starting_structure": "a calculated one from the Alexandria database"}, "ground_state": {"method": "r²SCAN", "program": "our DFT code", "energy_above_hull_meV_per_atom": 51, "magnetic_order": "none"}, "notes_on_the_results": {"notes": ["Within 1.5 eV of the Fermi level the density of states, per eV and atom and averaged over about 0.1 eV, is highest (0.87) at −1.10 eV. It stays above half of that from −2.38 to −0.78 eV, which reaches beyond those 1.5 eV. Within 1.5 eV of the Fermi level it is lowest (0.30) at −0.35 eV."]}, "run_times": {"this_property": ["Our DFT code, r²SCAN single point with density of states, 2 runs (8 atoms, 324 k-points, 1,734-point k-mesh for the density of states): 9 to 13 s each on 16 vCPUs (AMD EPYC).", "Of these, the runs added for the analysis of the shells (methods run: r²SCAN) used 3.5 vCPU-minutes.", "Of these, the runs added for the analysis of the Fermi level (methods run: r²SCAN) used 2.4 vCPU-minutes.", "A calculation may also rest on runs that weren't added for it."]}}